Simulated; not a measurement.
{"formula": "Mn4ZnC2P", "space_group": "P-6m2", "property": "optical response and colour of a metal", "method": {"name": "r²SCAN", "program": "dft", "known_error": "In our tests on 21 metals, its reflectance near 633 nm missed the measured one by 4 percentage points in the median, but by 19 to 28 in copper, TiN and AuAl₂, and in an earlier test by 38 in VN."}, "notes": ["The spectrum is that of independent particles, without local fields or spin–orbit coupling. The free electrons' damping isn't calculated, but taken as 0.1 eV. The transitions between bands are smeared by 0.1 eV, and their lifetimes, which would smooth peaks and dips, are left out.", "A reflectance is a flat surface's at normal incidence, and the colour is that of its mirror reflection in daylight. They and ε are means over polarisations. The film is free-standing and has that mean ε, and the sunlight is AM1.5G. The sphere is far smaller than the wavelength, and a value for a range is a mean over photon energy.", "These are the figures of the magnetic order that is given, and can change much with that order. The plasma energy and colour can be far off if the moments are false.", "The lowest plasmon is taken as the first energy at which ε₁ rises through zero with an ε₂ under 2, or under 5 if that zero is sharp. The strongest peak of energy loss can lie far higher. Over 8 eV ε₁ often grazes zero, so the plasmon can be many eV wide, and another zero could have counted. Its energy hasn't been tested against measurement.", "The remaining notes are on the crystal's structure and ground state.", "r²SCAN can give a metal moments that are too large, or that the real one lacks, and can choose the wrong order."], "values": {"unscreened_plasma_energy_of_free_electrons_eV": 2.4, "least_unscreened_plasma_energy_over_polarisations_eV": 1.79, "polarisation_of_plasmon_and_onset": "across c", "lowest_plasmon_eV": 15.9, "interband_onset_eV": null, "reflectance_percent": {"450 nm": 48, "550 nm": 53, "633 nm": 56, "650 nm": 56}, "permittivity_at_633_nm": {"ε1": 5.7, "ε2": 27}, "interband_ε2": {"0.5 eV": 16, "0.75 eV": 22, "1 eV": 27, "1.25 eV": 32, "1.5 eV": 32, "2 eV": 26, "3 eV": 16, "5 eV": 11}, "colour_CIELAB": {"L*": 78, "a*": 1, "b*": 5, "C*": 6}, "sunlight_absorbed_by_an_opaque_piece_percent": 46, "daylight_through_a_10_nm_film_percent": 20, "width_of_hyperbolic_range_eV": 0.0, "absorption_of_a_small_sphere_in_water_um2_per_um3": {"400 to 700 nm": 12, "700 to 1350 nm": 3.1}, "mean_interband_ε2_from_800_to_2500_nm": 26}, "structure": {"cell": {"a": 2.972, "c": 11.487}, "sites": [["Mn", "2g", 0, 0, 0.3604], ["Mn", "2h", "1/3", "2/3", 0.181], ["Zn", "1a", 0, 0, 0], ["C", "2i", "2/3", "1/3", 0.2581], ["P", "1d", "1/3", "2/3", 0.5]], "relaxed_in": "r²SCAN", "starting_structure": "a calculated one from the Open Quantum Materials Database"}, "ground_state": {"method": "r²SCAN", "program": "dft", "energy_above_hull_meV_per_atom": 123, "magnetic_order": "ferrimagnetic"}, "notes_on_the_results": {"notes": ["The free electrons' plasma energy is 2.40 eV (2.7 across c and 1.8 along c). The plasmon is given for light polarised across c, where the crystal conducts best. That polarisation's ε₁ first rises through zero at 0.45 eV, but with an ε₂ of 18 that is too damped to count as a plasmon. The lowest zero that is sharp, or has little loss, is the plasmon at 15.90 eV.", "Up to 8 eV, the mean ε₂ of the transitions between bands has a local peak of 34 at 1.4 eV. For light polarised across c, the ε₂ of the transitions between bands is already over 1 at 0.3 eV, the lowest energy that is looked at, so no onset is given. A clear window, in which it stays under 1 just above the plasmon, is looked for only where the plasmon lies under 5 eV.", "The absorption of a small sphere of it in water has no strong, clear peak between 0.5 and 5 eV, but rises to 41 μm² per μm³ by 5 eV. The sphere's plasmon needs ε₁ near −3.5 and a small ε₂.", "From 5.09 eV to 5.70 eV, ε₁ is negative for one polarisation and positive for another, and that is the widest of several such stretches. But to count as hyperbolic it has to be larger in size than ε₂ in both, and no such range is 0.05 eV wide. Within that stretch it comes nearest at 5.27 eV, where ε is −1.6 + 11i across c and 1.6 + 12i along c."]}, "run_times": {"this_property": ["r²SCAN single point with independent-particle optics (8 atoms, 1,445 k-points, 94 bands, k·p interpolation between the k-points, spin-polarised): 6.8 min on 4 vCPUs (Intel Xeon)."]}}